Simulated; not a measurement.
{"formula": "Ca2Bi2O2Se3", "space_group": "C2/m", "property": "orbital make-up of the electronic states", "method": {"name": "r²SCAN, with Löwdin's projections of the states", "program": "our DFT code", "known_error": "In our tests on 61 crystals, our DFT code and VASP agreed within 0.05 eV on a centre and 1 point on a share nine times in ten, but another choice of orbitals often changes a share by 10 to 60% of itself, and typically moves a centre by 0.1 eV, or by 0.3 for an early metal's d and 0.7 for a metal's p."}, "notes": ["Our DFT code projects the states on free atoms' orbitals, made orthogonal by Löwdin's method, and our own script averages over energy, so counts and shares are approximate.", "A shell's centre is the mean energy of the middle 80% of its filled states, over all its element's atoms, and its marks are the means around their 10% and 90% points. Its count includes its share of the bonds, so a formally empty shell has one too.", "What a shell has below the lowest energy that is counted, as in the 2s bands of N, O and F, is left out, so its count can be short.", "Energies are from the valence-band top, and states are counted down to −12 eV, or −17 for Bi 6s. A shell may have gaps between its marks, so its centre is a mean and needn't be a level. Weight in a distant band can pull a mark far out, and the centre too.", "The shares of the highest filled and the lowest empty state are means over any states that are degenerate with them. Those within 0.3 eV can differ, since a flatter band nearby can outweigh that state.", "The rest of the states lies in shells that aren't named, such as most elements' outer s, or in no orbital, as between the atoms. Most metals' empty p shells aren't projected on, so their neighbours' counts and shares take in part of that weight.", "The empty d shell of Ca is projected on for the shares, and not for the counts.", "The d shell of Ca is wide enough to take in part of the neighbours' states, so its weight in the filled states can be too high.", "These states are calculated without spin–orbit coupling, which would split Bi 6p and Se 4p.", "The remaining notes are on the crystal's structure and ground state.", "Without spin–orbit coupling, the gap in r²SCAN of a compound of Pb, Bi or Po can be far wider than the real one, as it is in PbTe and Bi₂Te₃.", "With spin–orbit coupling a gap in r²SCAN is usually too narrow, so it needn't be nearer the real one than the gap without."], "structure": {"cell": {"a": 13.262, "b": 4.004, "c": 9.269, "beta": 122.46}, "sites": [["Ca", "4i", 0.1184, 0, 0.4036], ["Bi", "4i", 0.3062, 0, 0.8638], ["O", "4i", 0.3125, 0, 0.641], ["Se", "2a", 0, 0, 0], ["Se", "4i", 0.3776, 0, 0.2923]], "relaxed_in": "r²SCAN", "starting_structure": "a calculated one, made by putting other elements into a structure from the Materials Project or the Crystallography Open Database and relaxing it with the learned potential PET-OMat"}, "values": {"filled_shells": {"Bi 6s": {"electrons_per_atom": 1.8, "centre_eV": -10.23, "lower_mark_eV": -13.2, "upper_mark_eV": -3.4}, "Bi 6p": {"electrons_per_atom": 1.8, "centre_eV": -4.07, "lower_mark_eV": -5.3, "upper_mark_eV": -2.1}, "O 2p": {"electrons_per_atom": 5.2, "centre_eV": -3.53, "lower_mark_eV": -4.8, "upper_mark_eV": -2.1}, "Se 4p": {"electrons_per_atom": 4.8, "centre_eV": -2.48, "lower_mark_eV": -4.8, "upper_mark_eV": -1.2}}, "shares_within_0.3_eV_of_the_valence_band_top_percent": {"Se 4p": 75, "Bi 6s": 14, "O 2p": 5, "Bi 6p": 3, "Ca 3d": 2, "the rest": 2}, "shares_within_0.3_eV_of_the_conduction_band_bottom_percent": {"Bi 6p": 54, "Se 4p": 19, "Ca 3d": 6, "O 2p": 3, "the rest": 18}, "shares_of_the_highest_filled_state_percent": {"Se 4p": 76, "Bi 6s": 15, "O 2p": 5, "Ca 3d": 1, "the rest": 2}, "shares_of_the_lowest_empty_state_percent": {"Bi 6p": 57, "Se 4p": 17, "Ca 3d": 6, "the rest": 20}}, "ground_state": {"method": "r²SCAN", "program": "our DFT code", "energy_above_hull_meV_per_atom": 17, "magnetic_order": "none"}, "run_times": {"this_property": ["Our DFT code, r²SCAN single point with density of states, 2 runs (9 atoms, 7×7×7 k-mesh, 15×15×15 k-mesh for the density of states): 61 to 63 s each on 16 vCPUs (AMD EPYC).", "Of these, the runs added for the analysis of the shells (methods run: r²SCAN) used 16 vCPU-minutes.", "Of these, the runs added for the analysis of the band edges (methods run: r²SCAN) used 17 vCPU-minutes.", "A calculation may also rest on runs that weren't added for it."]}}